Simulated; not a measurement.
{"series": "Conductors on both sides of about 10 Å of melt-quenched Ti3SiN4", "what_changes": "the conductor", "about": "These values are gathered from the members' own records, and the series may have further members that aren't given here. A pair of members is compared in the methods that have both. The methods disagree on it if two put it in opposite orders, each by more than any stated margin, and it's otherwise too close to tell if one is within that margin. Signs are counted likewise. A percentage is null where the mean size is within the margin. Agreement between methods doesn't show that they're right.", "quantities": [{"quantity": "the specific resistance at 300 K, in fΩ m²", "methods_and_checks": ["Landauer transmission at zero bias between perfect leads, by plane-wave DFT, with every method on one structure. The value is 1/G − (1/G₁ + 1/G₂)/2, where G₁ and G₂ are the ballistic conductances of the two leads alone. Each quenched film is another random sample. In our first ten, a film's three samples spanned a median 19% in resistance, and 5% (but up to 42%) in rigid work. So a difference of that size between members may be chance, however well the methods agree on it. This method missed its lab check. On sharp joins of 27 pairs of elemental metals, the main method differed from the resistances measured in cold, mostly sputtered multilayers by a factor of 1.8 on average, with 16 too high, and several off by over threefold. A magnet counted by a quarter of the sum of its two spins' resistances. Without the 4 pairs that mix most in those samples the mean factor was 1.6. Where two pairs' measurements differ by over 75%, it ordered them rightly 83% of the time. Through a layer of h-BN it was many orders of magnitude under the one measurement, whose transferred sheet may not have been in clean contact. We found no usable measurement for a conducting liner, a residue or a compound's join."], "members": [{"member": "Cu(111)", "note": "The film is disordered, apart from any layering: in its most ordered slice of 16 heavy atoms, the strongest Bragg peak off the normal has 0.80 of a lattice's amplitude, against 0.70 for random places. Of its 32 N atoms, the lower lead bonds to none and the upper to 5. Other samples, in r²SCAN: 6.08 (0.02 J/m² higher) and 4.86 (0.35 J/m² higher).", "r²SCAN": 5.24, "PBEsol": 4.77, "LAK": 5.4}, {"member": "Ir(111)", "note": "At least part of the film has crystallised: in its most ordered slice of 16 heavy atoms, the strongest Bragg peak off the normal has 0.93 of a lattice's amplitude, against 0.69 for random places. Of its 32 N atoms, the lower lead bonds to none and the upper to 1. Other samples, in r²SCAN: 28.9 (0.29 J/m² higher) and 11.8 (0.32 J/m² higher, and with moments of up to 0.2 μB).", "r²SCAN": 12.8, "PBEsol": 10.2, "LAK": 14.3, "PBEsol+SOC": 9.86}, {"member": "Mo(110)", "note": "The film is disordered, apart from any layering: in its most ordered slice of 16 heavy atoms, the strongest Bragg peak off the normal has 0.79 of a lattice's amplitude, against 0.71 for random places. Of its 36 N atoms, the lower lead bonds to 5 and the upper to 6. Other samples, in r²SCAN: 5.19 (0.07 J/m² higher, and with moments of up to 0.5 μB) and 5.82 (0.28 J/m² higher).", "r²SCAN": 5.25, "PBEsol": 4.82, "LAK": 5.58}, {"member": "NiAl(110)", "note": "The film is disordered, apart from any layering: in its most ordered slice of 16 heavy atoms, the strongest Bragg peak off the normal has 0.84 of a lattice's amplitude, against 0.72 for random places. Of its 40 N atoms, the lower lead bonds to 5 and the upper to 3. r²SCAN's resistance is with spin, and with moments of up to 0.3 μB at or near the film. Without spin the same structure has 5.42 fΩ m² (2% less). PBEsol and LDA lost those moments, which may be an artefact of r²SCAN, so the value without spin is the one to compare across methods. In PBEsol and LDA: some or all of the moments that the run started with faded. The largest moment between the leads is 0.3 μB in r²SCAN, 0.0 μB in PBEsol and 0.0 μB in LDA. Other samples, in r²SCAN: 6.37 (0.19 J/m² higher) and 6.81 (0.24 J/m² higher, and with no moments).", "r²SCAN": 5.55, "PBEsol": 4.96, "LDA": 4.88}, {"member": "Rh(111)", "note": "The film is disordered, apart from any layering: in its most ordered slice of 16 heavy atoms, the strongest Bragg peak off the normal has 0.77 of a lattice's amplitude, against 0.69 for random places. Of its 32 N atoms, the lower lead bonds to 3 and the upper to 2. Other samples, in r²SCAN: 8.54 (0.08 J/m² higher) and 18 (0.25 J/m² higher).", "r²SCAN": 9.96, "PBEsol": 8.7, "LAK": 11.0}, {"member": "Ru(0001)", "note": "The film is disordered, apart from any layering: in its most ordered slice of 16 heavy atoms, the strongest Bragg peak off the normal has 0.77 of a lattice's amplitude, against 0.70 for random places. Of its 32 N atoms, the lower lead bonds to 3 and the upper to 3. Other samples, in r²SCAN: 6.36 (0.19 J/m² higher) and 6.05 (0.25 J/m² higher, and with moments of up to 0.3 μB).", "r²SCAN": 7.24, "PBEsol": 6.14, "LAK": 7.83}, {"member": "RuAl(110)", "note": "The film is disordered, apart from any layering: in its most ordered slice of 16 heavy atoms, the strongest Bragg peak off the normal has 0.81 of a lattice's amplitude, against 0.69 for random places. Of its 32 N atoms, the lower lead bonds to 2 and the upper to 3. Other samples, in r²SCAN: 11.9 (0.12 J/m² higher) and 9.42 (0.34 J/m² higher, and with moments of up to 0.3 μB).", "r²SCAN": 8.83, "PBEsol": 8.5, "LAK": 8.95}, {"member": "W(110)", "note": "The film is disordered, apart from any layering: in its most ordered slice of 16 heavy atoms, the strongest Bragg peak off the normal has 0.81 of a lattice's amplitude, against 0.69 for random places. Of its 36 N atoms, the lower lead bonds to 7 and the upper to 5. Other samples, in r²SCAN: 8.1 (0.09 J/m² higher) and 5.09 (0.34 J/m² higher, and with moments of up to 0.2 μB).", "r²SCAN": 8.11, "PBEsol": 6.85, "LAK": 9.05, "PBEsol+SOC": 7.33}], "agreement": {"margin": 0.02, "all methods": {"on_each_member's_sign": {"agree": 8, "disagree": 0}, "on_each_pair's_order": {"agree": 26, "disagree": 1, "too_close_to_tell": 1}}, "PBEsol against r²SCAN": {"on_each_member's_sign": {"agree": 8, "disagree": 0}, "on_each_pair's_order": {"agree": 27, "disagree": 0, "too_close_to_tell": 1}, "mean_difference": -1.01, "mean_absolute_difference_as_percent_of_the_mean_size": 12.8, "mean_absolute_difference_in_changes_between_members_as_percent_of_their_mean_size": 26.3}, "LAK against r²SCAN": {"on_each_member's_sign": {"agree": 7, "disagree": 0}, "on_each_pair's_order": {"agree": 19, "disagree": 1, "too_close_to_tell": 1}, "mean_difference": 0.669, "mean_absolute_difference_as_percent_of_the_mean_size": 8.1, "mean_absolute_difference_in_changes_between_members_as_percent_of_their_mean_size": 19.3}, "PBEsol+SOC against r²SCAN": {"on_each_member's_sign": {"agree": 2, "disagree": 0}, "on_each_pair's_order": {"agree": 1, "disagree": 0}, "mean_difference": -1.86, "mean_absolute_difference_as_percent_of_the_mean_size": 17.8, "mean_absolute_difference_in_changes_between_members_as_percent_of_their_mean_size": 46.1}}}, {"quantity": "the least rigid work of separation that was found, in J/m²", "methods_and_checks": ["Plane-wave DFT, at 0 K, with the other methods as single points. Each quenched film is another random sample. In our first ten, a film's three samples spanned a median 19% in resistance, and 5% (but up to 42%) in rigid work. So a difference of that size between members may be chance, however well the methods agree on it. The stack is parted at the weakest rigid cut that was found, which may run through the film, along one of its faces or just inside a lead. The rigid work of separation leaves each half's atoms as they were. Works of adhesion missed our lab check, on 12 similar pairs, nearly all with Cu. Clean cells at 0 K differed from the measurements, most of which were made hot, by 99% of their size on average (10 too high)."], "members": [{"member": "Cu(111)", "note": "The film is disordered, apart from any layering: in its most ordered slice of 16 heavy atoms, the strongest Bragg peak off the normal has 0.80 of a lattice's amplitude, against 0.70 for random places. Of its 32 N atoms, the lower lead bonds to none and the upper to 5. The cut parts the whole film cleanly from the upper lead. Other samples, in r²SCAN: 2.13 and 2.20.", "r²SCAN": 1.95, "PBEsol": 2.13, "RPBE": 1.33}, {"member": "Ir(111)", "note": "At least part of the film has crystallised: in its most ordered slice of 16 heavy atoms, the strongest Bragg peak off the normal has 0.93 of a lattice's amplitude, against 0.69 for random places. Of its 32 N atoms, the lower lead bonds to none and the upper to 1. The cut leaves the film whole, and tears 12 Ir from the lower lead (whose planes have 12). Other samples, in r²SCAN: 3.84 and 3.96.", "r²SCAN": 3.95, "PBEsol": 4.32, "RPBE": 3.17}, {"member": "Mo(110)", "note": "The film is disordered, apart from any layering: in its most ordered slice of 16 heavy atoms, the strongest Bragg peak off the normal has 0.79 of a lattice's amplitude, against 0.71 for random places. Of its 36 N atoms, the lower lead bonds to 5 and the upper to 6. The cut leaves 5 N + 4 Si + 2 Ti of the film below it and 31 N + 25 Ti + 5 Si above. Other samples, in r²SCAN: 3.94 and 4.49.", "r²SCAN": 4.03, "PBEsol": 4.25, "RPBE": 3.25}, {"member": "NiAl(110)", "note": "The film is disordered, apart from any layering: in its most ordered slice of 16 heavy atoms, the strongest Bragg peak off the normal has 0.84 of a lattice's amplitude, against 0.72 for random places. Of its 40 N atoms, the lower lead bonds to 5 and the upper to 3. The cut leaves the film whole, and tears 1 Ni from the upper lead. Other samples, in r²SCAN: 2.83 and 2.89.", "r²SCAN": 2.62, "PBEsol": 2.77, "RPBE": 2.07}, {"member": "Rh(111)", "note": "The film is disordered, apart from any layering: in its most ordered slice of 16 heavy atoms, the strongest Bragg peak off the normal has 0.77 of a lattice's amplitude, against 0.69 for random places. Of its 32 N atoms, the lower lead bonds to 3 and the upper to 2. The cut leaves the film whole, and tears 12 Rh from the upper lead (whose planes have 12). Other samples, in r²SCAN: 3.73 and 3.67.", "r²SCAN": 3.71, "PBEsol": 4.13, "RPBE": 2.97}, {"member": "Ru(0001)", "note": "The film is disordered, apart from any layering: in its most ordered slice of 16 heavy atoms, the strongest Bragg peak off the normal has 0.77 of a lattice's amplitude, against 0.70 for random places. Of its 32 N atoms, the lower lead bonds to 3 and the upper to 3. The cut parts the whole film cleanly from the lower lead. Other samples, in r²SCAN: 4.15 and 4.40.", "r²SCAN": 3.7, "PBEsol": 3.93, "RPBE": 3.01}, {"member": "RuAl(110)", "note": "The film is disordered, apart from any layering: in its most ordered slice of 16 heavy atoms, the strongest Bragg peak off the normal has 0.81 of a lattice's amplitude, against 0.69 for random places. Of its 32 N atoms, the lower lead bonds to 2 and the upper to 3. The cut parts the whole film cleanly from the lower lead. Other samples, in r²SCAN: 3.97 and 3.64.", "r²SCAN": 4.08, "PBEsol": 4.28, "RPBE": 3.44}, {"member": "W(110)", "note": "The film is disordered, apart from any layering: in its most ordered slice of 16 heavy atoms, the strongest Bragg peak off the normal has 0.81 of a lattice's amplitude, against 0.69 for random places. Of its 36 N atoms, the lower lead bonds to 7 and the upper to 5. The cut leaves 28 N + 22 Ti + 6 Si of the film below it and 8 N + 5 Ti + 3 Si above. Other samples, in r²SCAN: 3.74 and 4.01.", "r²SCAN": 4.01, "PBEsol": 4.15, "RPBE": 3.17}], "agreement": {"margin": 0.05, "all methods": {"on_each_member's_sign": {"agree": 8, "disagree": 0}, "on_each_pair's_order": {"agree": 21, "disagree": 2, "too_close_to_tell": 5}}, "PBEsol against r²SCAN": {"on_each_member's_sign": {"agree": 8, "disagree": 0}, "on_each_pair's_order": {"agree": 21, "disagree": 2, "too_close_to_tell": 5}, "mean_difference": 0.239, "mean_absolute_difference_as_percent_of_the_mean_size": 6.8, "mean_absolute_difference_in_changes_between_members_as_percent_of_their_mean_size": 14.0}, "RPBE against r²SCAN": {"on_each_member's_sign": {"agree": 8, "disagree": 0}, "on_each_pair's_order": {"agree": 24, "disagree": 0, "too_close_to_tell": 4}, "mean_difference": -0.705, "mean_absolute_difference_as_percent_of_the_mean_size": 20.1, "mean_absolute_difference_in_changes_between_members_as_percent_of_their_mean_size": 14.3}}}]}